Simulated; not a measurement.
{"material": "amorphous La₅₅Si₃₆Ba₉ oxide", "family": "amorphous high-κ oxides", "design": {"base": "La", "second": "Si", "second_percent": 36, "third": "Ba", "third_percent": 9, "fourth": null, "fourth_percent": 0, "nitrogen": 0}, "nominal_atomic_percent": {"Ba": 3.42, "La": 20.87, "O": 62.05, "Si": 13.66}, "method": "One cell of this glass, which learned potentials quenched from the melt and DFT then relaxed. One cell's values scatter about the glass's. Springs kept the hot anions from pairing. So fast a quench leaves more disorder than a real glass has, and the composition may really crystallise or unmix. VASP then calculated the cells in r²SCAN+rVV10 at one k-point, without spin. A cell counts as relaxed if no force is over 0.15 eV/Å. A learned potential proposes how the ions follow a strain or a field, and directions in which it slides are pinned. That can leave one cell's modulus a fifth too high. The moduli are Voigt's averages, an upper bound. Neighbours are counted within 1.32 times the cation's usual distance to its three nearest anions, and their means are over the cations. The mean bond length averages each kind of bond's median. The formation energy is from the elements' crystals and molecules, whose runs had their own cutoff and k-meshes, with no correction. The electrons' responses are plain r²SCAN's. The spectrum is of independent electrons on a finer mesh, with the empty bands raised by HSE06's shift. Tauc's line is fitted where α is 30,000 to 200,000 per cm, and no gap is given where it ends well below the cells' lowest transitions. The index is at 633 nm, from ε∞ in a finite field, with that spectrum's dispersion.", "check_against_measurements": {"summary": "Against measurements on dense films and bulk glasses of oxides and oxynitrides, this method's mean error, and its root-mean-square error in a change, were: density 1% low and 5% (45 cases); Young's modulus 18% low and 21% (29 cases); index 1% high and 3% (34 cases); dielectric constant κ 3% low and 37% (76 cases); Tauc gap 13% low and 23% (31 cases, and 1 with no value). Over amorphous materials of all sorts, they were 1% high and 2% for 50 bond lengths, and 1% high and 13% for 53 coordination numbers. No formation energy or thermal conductivity was compared.", "properties": {"density": {"bar": "met", "least_change_taken_as_resolved": "12%"}, "Young's modulus": {"bar": "missed, with an error in a change of 21% (23% among films), against a bar of 11% and 64% for predicting no change", "least_change_taken_as_resolved": "26%"}, "refractive index": {"bar": "missed, with an error in a change of 4.1% among films, against a bar of 3.5% and 19% for predicting no change", "least_change_taken_as_resolved": "7%"}, "dielectric constant κ": {"bar": "missed, with an error in a change of 37% (45% among films), against a bar of 15% and 90% for predicting no change", "least_change_taken_as_resolved": "57%"}, "Tauc gap": {"bar": "missed, with an error in a change of 23%, against a bar of 9% and 39% for predicting no change", "least_change_taken_as_resolved": "26%"}, "mean bond length": {"bar": "missed, with an error in a change of 2.7% among films, against a bar of 2% and 22% for predicting no change", "least_change_taken_as_resolved": "4%"}, "mean coordination number": {"bar": "missed, with an error in a change of 13% (15% among films), against a bar of 10% and 69% for predicting no change", "least_change_taken_as_resolved": "17%"}}}, "known_limit": "In the comparison with measurements, five of nine films with much La or Zr had a calculated κ of 1.6 to 1.8 times the measured one, though two of LaLuO₃ had a third too little. So a rise in κ that comes from adding either may not be real.", "atoms_in_the_cell": {"Ba": 4, "La": 20, "O": 62, "Si": 14}, "density_g_per_cm3": 5.113, "youngs_modulus_gpa": 65.901, "mean_coordination": 6.026, "mean_bond_length_angstrom": 2.336, "formation_energy_ev_per_atom": -3.47, "static_dielectric_constant": 16.958, "refractive_index": 1.869, "tauc_gap_ev": 5.733, "bulk_modulus_gpa": 59.479, "shear_modulus_gpa": 25.051, "electronic_dielectric_constant": 3.415, "hse06_gap_between_levels_at_gamma_ev": 5.608, "failures": [], "structure_from_the_learned_potential": {"cubic_cell_side_angstrom": 11.535, "positions_angstrom": {"Ba": [[4.461, 4.498, 9.462], [11.065, 9.19, 4.131], [5.416, 3.392, 2.033], [3.741, 0.537, 10.968]], "La": [[4.018, 8.589, 10.16], [6.72, 11.302, 4.354], [2.967, 11.16, 3.343], [5.891, 3.893, 5.797], [11.117, 1.142, 1.902], [0.827, 6.687, 10.462], [9.468, 11.234, 7.189], [7.286, 7.262, 8.508], [11.22, 3.759, 6.253], [6.015, 7.254, 3.253], [1.964, 3.226, 0.794], [8.852, 3.902, 11.117], [9.255, 7.953, 1.146], [0.068, 7.334, 7.206], [8.987, 5.47, 4.413], [2.705, 6.981, 2.05], [3.623, 1.1, 7.023], [7.816, 0.148, 0.308], [1.063, 10.238, 8.874], [4.084, 9.012, 6.525]], "O": [[0.14, 0.097, 3.935], [1.205, 2.45, 4.609], [8.588, 7.719, 10.421], [9.708, 1.553, 11.142], [4.634, 11.081, 5.365], [5.242, 8.315, 8.174], [0.526, 5.013, 8.098], [7.326, 6.72, 1.246], [10.268, 5.779, 0.094], [5.713, 6.905, 10.513], [10.874, 3.594, 1.318], [5.149, 0.015, 2.25], [1.801, 4.36, 10.208], [6.599, 0.901, 9.962], [6.705, 4.97, 7.772], [1.954, 2.715, 8.052], [1.966, 0.135, 5.682], [4.481, 8.991, 2.314], [2.215, 7.322, 6.064], [10.353, 6.08, 2.611], [4.21, 5.467, 6.553], [2.075, 4.767, 5.2], [11.389, 9.603, 6.779], [4.922, 5.988, 1.42], [2.883, 7.052, 11.343], [5.401, 2.366, 8.028], [11.111, 10.399, 1.51], [2.065, 1.068, 1.969], [8.463, 7.857, 3.8], [8.991, 5.209, 8.978], [10.886, 8.601, 9.508], [1.735, 9.293, 2.454], [9.196, 10.05, 11.123], [11.149, 2.945, 9.369], [7.043, 9.789, 2.11], [8.76, 3.959, 6.521], [3.828, 6.623, 4.197], [7.917, 2.84, 8.821], [7.89, 2.714, 1.572], [10.808, 0.299, 9.067], [3.376, 10.719, 8.374], [3.834, 2.691, 5.096], [5.43, 10.139, 0.024], [9.471, 3.113, 3.776], [2.9, 3.843, 2.903], [1.802, 9.971, 11.331], [8.744, 0.657, 2.787], [6.954, 2.133, 4.043], [8.644, 10.01, 5.282], [1.958, 8.09, 8.808], [0.799, 1.317, 11.054], [6.582, 4.614, 11.341], [8.563, 9.507, 8.529], [3.998, 2.893, 11.484], [6.638, 5.195, 4.135], [7.31, 0.743, 7.263], [10.93, 5.885, 5.572], [8.517, 7.448, 6.359], [6.381, 8.73, 5.229], [1.085, 5.47, 1.29], [0.228, 8.03, 0.812], [11.066, 1.32, 6.244]], "Si": [[2.564, 3.414, 4.395], [6.142, 6.092, 0.311], [8.311, 2.228, 3.09], [0.664, 0.937, 5.187], [0.86, 9.516, 1.048], [9.354, 9.044, 9.854], [11.013, 1.472, 10.149], [8.008, 8.503, 5.258], [11.025, 5.206, 1.438], [5.507, 10.049, 1.634], [3.094, 6.051, 5.55], [8.164, 4.264, 7.993], [6.785, 1.622, 8.526], [1.052, 3.711, 8.948]]}}, "structure_relaxed_by_dft": {"cubic_cell_side_angstrom": 11.524, "positions_angstrom": {"Ba": [[4.442, 4.548, 9.465], [11.086, 9.127, 4.149], [5.43, 3.377, 2.018], [3.672, 0.525, 10.975]], "La": [[4.039, 8.614, 10.154], [6.703, 11.313, 4.371], [2.941, 11.157, 3.361], [5.857, 3.933, 5.809], [11.106, 1.117, 1.906], [0.843, 6.696, 10.428], [9.435, 11.208, 7.186], [7.283, 7.279, 8.516], [11.201, 3.719, 6.161], [5.993, 7.273, 3.249], [1.969, 3.226, 0.772], [8.848, 3.911, 11.101], [9.264, 7.937, 1.165], [11.479, 7.289, 7.182], [8.965, 5.459, 4.37], [2.71, 7.001, 2.008], [3.633, 1.093, 7.047], [7.792, 0.153, 0.309], [1.065, 10.216, 8.812], [4.048, 8.958, 6.525]], "O": [[0.203, 0.042, 3.931], [1.248, 2.375, 4.621], [8.596, 7.704, 10.436], [9.68, 1.552, 11.138], [4.61, 11.038, 5.356], [5.22, 8.292, 8.17], [0.487, 4.985, 8.032], [7.348, 6.681, 1.273], [10.292, 5.749, 0.074], [5.753, 6.94, 10.519], [10.908, 3.573, 1.342], [5.143, 0.041, 2.283], [1.771, 4.356, 10.163], [6.646, 0.938, 9.962], [6.692, 4.998, 7.763], [1.919, 2.676, 8.018], [1.944, 0.074, 5.784], [4.45, 8.997, 2.283], [2.117, 7.317, 5.994], [10.357, 6.078, 2.591], [4.155, 5.505, 6.537], [2.052, 4.733, 5.161], [11.331, 9.587, 6.779], [4.922, 5.985, 1.409], [2.909, 7.028, 11.277], [5.396, 2.391, 8.038], [11.085, 10.361, 1.516], [2.075, 1.046, 1.939], [8.445, 7.829, 3.801], [8.988, 5.259, 8.951], [10.882, 8.597, 9.517], [1.736, 9.285, 2.47], [9.171, 10.045, 11.143], [11.104, 2.939, 9.355], [7.023, 9.771, 2.162], [8.751, 3.996, 6.488], [3.789, 6.643, 4.172], [7.929, 2.871, 8.79], [7.936, 2.83, 1.627], [10.784, 0.281, 9.063], [3.387, 10.727, 8.416], [3.854, 2.67, 5.109], [5.453, 10.183, 0.037], [9.538, 3.085, 3.836], [2.917, 3.777, 2.886], [1.803, 9.944, 11.321], [8.735, 0.683, 2.755], [6.982, 2.156, 4.072], [8.629, 10.012, 5.255], [1.974, 8.089, 8.755], [0.789, 1.329, 11.044], [6.576, 4.609, 11.302], [8.548, 9.502, 8.546], [4.0, 2.896, 11.449], [6.614, 5.228, 4.155], [7.294, 0.755, 7.249], [10.907, 5.871, 5.523], [8.583, 7.475, 6.38], [6.375, 8.678, 5.265], [1.119, 5.459, 1.283], [0.255, 7.992, 0.829], [11.02, 1.291, 6.217]], "Si": [[2.579, 3.371, 4.387], [6.159, 6.087, 0.315], [8.344, 2.255, 3.118], [0.671, 0.878, 5.215], [0.86, 9.496, 1.054], [9.347, 9.042, 9.872], [10.983, 1.467, 10.138], [8.011, 8.492, 5.264], [11.047, 5.192, 1.431], [5.5, 10.065, 1.651], [3.03, 6.053, 5.512], [8.168, 4.302, 7.968], [6.794, 1.651, 8.516], [1.016, 3.695, 8.903]]}}, "run_times": ["melt and quench on the learned potential PET-MAD-S 1.6 (with VASP's single points, to correct its pressure), 6 runs (97 to 103 atoms): 4,680 to 7,318 s each on 4 vCPUs (AMD EPYC).", "r²SCAN+rVV10 relaxation in VASP, 6 runs (97 to 103 atoms): 533 to 2,693 s each on 16 vCPUs (AMD EPYC, Intel Xeon).", "r²SCAN response to a field in VASP, 4 runs (97 to 103 atoms): 1,653 to 3,620 s each on 16 vCPUs (AMD EPYC, Intel Xeon).", "r²SCAN+rVV10 force constants in VASP, 4 runs (97 to 103 atoms): 641 to 1,966 s each on 16 vCPUs (AMD EPYC, Intel Xeon).", "r²SCAN+rVV10 elastic constants in VASP, 6 runs (97 to 103 atoms): 1,445 to 2,737 s each on 16 vCPUs (AMD EPYC, Intel Xeon).", "HSE06 levels in VASP, 4 runs (97 to 103 atoms): 301 to 484 s each on 16 vCPUs (AMD EPYC, Intel Xeon).", "r²SCAN optical spectrum in VASP, 4 runs (97 to 103 atoms): 998 to 1,729 s each on 16 vCPUs (AMD EPYC, Intel Xeon)."]}